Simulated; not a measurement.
{"material": "amorphous SiO₂/largely crystalline HfO₂ with an oxide layer of 75% Tb and 25% Ca", "family": "dipole layers between amorphous silica and largely crystalline hafnia", "design": {"dopant": "Tb", "codopant": "Ca", "share": 25}, "added_cations_1e14_per_cm2": {"Ca": 1.81, "Tb": 5.44}, "method": "Learned potentials made this structure. NEP89 quenched the two films, and PET-MAD relaxed them, and then, with every mass set to 25 u, melted the middle of the stack at 5000 K, held it at 3200 K for 4.5 ps, cooled it to 1400 K in 9 ps and then to 100 K, and relaxed it. r²SCAN in our DFT code at 500 eV (PAW, Γ point, dipole correction) then relaxed it for up to 12 steps, towards 0.12 eV/Å. Atoms tagged 0 stayed where the potentials put them, and those tagged 2 moved as one body. The undoped stacks' and crystalline oxides' values were calculated beforehand in our DFT code, with the same PAW files. A threshold shift is the vacuum step of a blank, which is the same stack with a layer of HfO₂, less this stack's. The learned potential is poor for open 4f shells, so it melted Y in place of Tb, and only the DFT relaxation tells the two apart. There Tb is trivalent, with its 4f electrons held in the core, so their levels are left out of the gap.", "check_against_measurements": "This method missed its check: for six elements, differences between mean shifts were 0.32 V off, where 0.25 was allowed and predicting no change gives 0.44. That supports a large change's direction, and not its size. The other quantities are unchecked. No measured shift was compared for Ca. No measured shift was compared for Tb.", "limits": "There is no silicon channel, gate metal or fixed charge, and the layer was put at the interface by hand. The potentials have no explicit long-range electrostatics. PET-MAD's energies favour large dipoles more than r²SCAN's do, so it probably exaggerates differences between layers. The slab's free faces can set its gap. The melt's height is fixed by an assumed volume for each oxide, which the added thickness mostly repeats.", "note": "This is one small glass. Its step scatters from glass to glass by 0.6 to 1.2 V, depending on the layer, so only the mean of many is a prediction. A state's shares are as our DFT code divides it among the atoms, and another division would give other shares.", "caution": "Some of these results are doubtful; see the notes after them.", "zero_of_the_shifts": "The blank only adds HfO₂ to HfO₂, which should shift nothing, yet its vacuum step lies 0.26 ± 0.05 V from that of the stack with no layer, for an unknown cause. So the zero of these shifts is unsure by about that much, and those from the blank were mostly more negative than the measured ones.", "threshold_shift_of_all_cells_V": {"mean": -0.544, "standard_error": 0.074, "cells": 127, "mean_from_the_stack_with_no_layer": -0.282}, "r2SCAN": {"vacuum_step_hafnia_less_silica_eV": 0.503, "slab_gap_eV": 3.077, "highest_filled_state_shares": {"O": 0.96, "Si": 0.0, "Hf": 0.04, "Tb": 0.0, "Ca": 0.0}, "lowest_empty_state_shares": {"O": 0.58, "Si": 0.38, "Hf": 0.0, "Tb": 0.02, "Ca": 0.02}, "threshold_shift_V": -2.111, "largest_force_left_eV_per_angstrom": 1.062, "dopants": {"Ca": {"effective_coordination_number": 3.8, "oxygen_bond_angstrom": 2.3, "share_of_its_oxygens_on_Si": 0.89, "share_of_its_oxygens_on_Hf": 0.11}, "Tb": {"effective_coordination_number": 5.63, "oxygen_bond_angstrom": 2.3, "share_of_its_oxygens_on_Si": 0.64, "share_of_its_oxygens_on_Hf": 0.45}}, "Si_O_Si_bridges": 39, "oxygens_on_one_Si": 19, "O_O_bonds": 0}, "structure_from_the_learned_potentials": {"cell_angstrom": [10.5, 10.5, 29.0], "elements": "O O O Si O Si O Si O O O Si Si O Si O Si O O Si O O O Si Si O O O Si Si O Si O Si O Si O Si O Si O O Si O Si O O O O Si O O O O O O O O O O Si O Si O Si O O O O O Si O Hf Hf O Hf O O O O O O Hf O Hf Hf O Hf O Hf O O O O O Hf Hf Hf O O Hf O Hf O O O O Hf Hf O O O Hf O O O Hf O O Hf O O O Hf O O O O O O Hf O Hf O O O Hf O O Hf O O Hf O O Tb Tb O O O Ca Tb O Tb O O O O O Tb O Tb Ca", "tags": "1110100110100011111010010000001110010101011001001011010100111100100011102221121221221211112211121112121211212121221211222122212121112122121212211111111111111111111", "positions_angstrom": [[2.447, 5.757, 9.908], [4.267, 2.112, 17.676], [4.475, 0.132, 9.804], [3.048, 6.274, 8.535], [3.832, 3.857, 10.901], [3.704, 4.766, 6.07], [3.866, 1.414, 7.58], [5.198, 9.597, 10.887], [2.633, 9.788, 14.417], [5.513, 8.206, 5.455], [1.815, 7.577, 12.408], [8.765, 9.824, 6.388], [5.03, 0.634, 8.397], [2.208, 0.648, 5.631], [2.874, 2.41, 16.907], [6.238, 0.008, 11.719], [5.618, 7.137, 9.14], [8.706, 2.802, 12.323], [8.331, 1.813, 9.994], [8.962, 6.721, 6.579], [5.635, 5.737, 10.011], [8.94, 5.704, 7.859], [10.147, 10.12, 5.544], [2.255, 8.965, 11.694], [7.987, 1.631, 8.375], [7.657, 6.452, 5.608], [0.04, 3.918, 9.016], [5.44, 9.821, 7.506], [5.764, 9.775, 5.899], [8.961, 4.293, 8.655], [3.902, 9.074, 11.728], [7.569, 10.146, 12.667], [1.288, 10.11, 12.258], [3.611, 1.467, 5.98], [2.461, 5.691, 5.467], [5.226, 4.588, 11.146], [8.666, 0.412, 7.578], [5.369, 5.67, 14.163], [1.766, 6.825, 7.714], [1.4, 10.168, 9.167], [6.324, 6.992, 7.653], [8.129, 4.419, 10.04], [1.68, 0.592, 14.707], [6.371, 1.542, 8.447], [6.106, 6.777, 6.047], [5.443, 4.288, 14.976], [8.414, 3.063, 7.725], [5.112, 5.533, 5.644], [1.13, 1.088, 9.747], [1.471, 6.856, 6.105], [6.017, 8.405, 10.096], [6.361, 3.451, 11.48], [4.819, 0.511, 5.303], [6.55, 8.394, 15.52], [8.879, 8.308, 6.984], [2.59, 1.218, 15.9], [3.632, 4.993, 7.69], [3.628, 3.132, 5.658], [1.889, 8.952, 10.032], [0.92, 3.846, 12.285], [7.9, 3.117, 10.984], [6.918, 6.229, 14.07], [1.202, 9.896, 6.05], [1.726, 8.403, 5.57], [7.449, 7.739, 14.326], [1.096, 9.805, 7.654], [4.09, 7.516, 8.734], [7.354, 10.024, 5.571], [4.266, 6.737, 14.757], [1.444, 1.936, 13.742], [1.114, 3.617, 13.9], [10.402, 6.494, 5.837], [4.181, 9.308, 23.263], [9.438, 9.303, 23.275], [5.328, 0.554, 23.697], [3.039, 9.289, 19.517], [4.313, 4.1, 19.313], [0.401, 2.302, 21.878], [1.701, 7.566, 19.948], [5.653, 5.806, 21.878], [5.324, 4.057, 23.692], [4.265, 7.51, 19.744], [4.177, 5.804, 23.262], [8.184, 2.303, 21.692], [5.696, 0.545, 18.296], [1.519, 0.554, 22.16], [0.018, 3.702, 15.085], [0.491, 7.477, 18.12], [6.798, 2.234, 18.177], [8.391, 5.708, 19.438], [0.404, 9.304, 21.88], [8.179, 5.806, 21.691], [1.696, 0.531, 20.033], [7.16, 4.065, 20.116], [1.397, 7.327, 15.913], [1.513, 7.553, 22.156], [2.821, 5.883, 16.075], [3.144, 2.451, 19.659], [9.526, 7.509, 19.597], [2.887, 0.559, 23.635], [0.385, 0.515, 18.374], [0.081, 7.549, 23.69], [3.104, 5.722, 19.537], [5.323, 7.555, 23.693], [6.999, 9.299, 18.071], [6.974, 0.47, 20.026], [8.142, 0.555, 23.653], [5.727, 7.552, 18.382], [4.178, 2.304, 23.264], [4.409, 9.183, 17.766], [2.926, 5.801, 21.673], [7.825, 3.812, 16.234], [1.515, 4.052, 22.157], [2.932, 9.315, 21.675], [4.408, 6.164, 17.431], [5.659, 9.307, 21.883], [8.232, 2.316, 19.554], [8.97, 8.094, 14.777], [2.884, 4.056, 23.631], [9.435, 2.3, 23.274], [0.398, 5.802, 21.874], [5.924, 0.397, 16.245], [8.138, 7.555, 23.648], [6.769, 4.055, 22.174], [0.08, 4.051, 23.692], [2.192, 4.836, 14.207], [2.931, 2.302, 21.674], [9.39, 3.909, 19.031], [2.884, 7.556, 23.625], [9.499, 0.556, 19.798], [8.392, 9.261, 19.581], [6.927, 5.915, 18.078], [9.433, 5.801, 23.273], [9.622, 9.384, 17.766], [8.137, 4.054, 23.648], [8.187, 9.312, 21.692], [9.594, 3.886, 16.916], [0.085, 0.552, 23.695], [9.69, 5.911, 17.586], [6.773, 0.556, 22.177], [6.996, 7.608, 20.034], [5.658, 2.305, 21.884], [6.768, 7.556, 22.175], [1.898, 4.062, 20.112], [0.225, 10.48, 15.069], [8.098, 10.05, 16.083], [4.548, 9.388, 15.584], [1.883, 5.948, 17.959], [2.948, 3.906, 16.428], [7.568, 0.514, 14.048], [2.029, 3.451, 9.44], [10.432, 1.358, 11.827], [4.196, 0.542, 19.682], [2.505, 5.456, 12.06], [7.189, 8.565, 12.948], [8.984, 10.312, 11.943], [9.566, 1.827, 17.457], [1.754, 2.216, 18.084], [4.898, 5.445, 12.554], [5.771, 4.118, 17.373], [1.638, 9.347, 18.047], [0.622, 8.452, 14.259], [7.291, 2.893, 14.232]]}, "structure_after_r2SCAN": {"cell_angstrom": [10.5, 10.5, 29.0], "elements": "O O O Si O Si O Si O O O Si Si O Si O Si O O Si O O O Si Si O O O Si Si O Si O Si O Si O Si O Si O O Si O Si O O O O Si O O O O O O O O O O Si O Si O Si O O O O O Si O Hf Hf O Hf O O O O O O Hf O Hf Hf O Hf O Hf O O O O O Hf Hf Hf O O Hf O Hf O O O O Hf Hf O O O Hf O O O Hf O O Hf O O O Hf O O O O O O Hf O Hf O O O Hf O O Hf O O Hf O O Tb Tb O O O Ca Tb O Tb O O O O O Tb O Tb Ca", "tags": "1110100110100011111010010000001110010101011001001011010100111100100011102221121221221211112211121112121211212121221211222122212121112122121212211111111111111111111", "positions_angstrom": [[2.433, 5.702, 9.866], [4.557, 1.314, 17.263], [4.605, 0.12, 9.847], [3.048, 6.274, 8.535], [3.867, 3.734, 10.687], [3.704, 4.766, 6.07], [3.866, 1.414, 7.58], [5.315, 9.479, 10.815], [2.914, 9.085, 13.782], [5.513, 8.206, 5.455], [1.794, 7.382, 12.293], [8.765, 9.824, 6.388], [5.03, 0.634, 8.397], [2.208, 0.648, 5.631], [3.291, 1.598, 16.296], [6.423, -0.306, 11.754], [5.619, 7.076, 9.104], [8.685, 2.702, 12.295], [8.375, 1.814, 9.962], [8.962, 6.721, 6.579], [5.653, 5.636, 9.877], [8.94, 5.704, 7.859], [10.147, 10.12, 5.544], [2.411, 8.845, 11.895], [7.987, 1.631, 8.375], [7.657, 6.452, 5.608], [0.04, 3.918, 9.016], [5.44, 9.821, 7.506], [5.764, 9.775, 5.899], [8.961, 4.293, 8.655], [4.042, 8.855, 11.591], [7.986, 9.701, 12.178], [1.431, 10.082, 12.436], [3.611, 1.467, 5.98], [2.461, 5.691, 5.467], [5.259, 4.437, 10.955], [8.666, 0.412, 7.578], [5.638, 5.301, 13.914], [1.766, 6.825, 7.714], [1.33, 10.078, 9.222], [6.324, 6.992, 7.653], [8.18, 4.425, 10.07], [2.023, 0.038, 14.033], [6.371, 1.542, 8.447], [6.106, 6.777, 6.047], [5.693, 3.882, 14.64], [8.414, 3.063, 7.725], [5.112, 5.533, 5.644], [1.038, 1.016, 9.762], [1.471, 6.856, 6.105], [6.123, 8.325, 9.997], [6.346, 3.266, 11.274], [4.819, 0.511, 5.303], [6.773, 8.117, 14.743], [8.879, 8.308, 6.984], [3.317, 0.544, 15.061], [3.632, 4.993, 7.69], [3.628, 3.132, 5.658], [1.893, 8.988, 10.199], [1.101, 3.563, 12.025], [7.928, 3.086, 10.947], [7.172, 5.816, 13.615], [1.202, 9.896, 6.05], [1.726, 8.403, 5.57], [7.768, 7.312, 13.764], [1.096, 9.805, 7.654], [4.09, 7.516, 8.734], [7.354, 10.024, 5.571], [4.591, 6.331, 14.664], [1.696, 1.624, 13.502], [1.376, 3.235, 13.616], [10.402, 6.494, 5.837], [4.471, 8.54, 22.78], [9.728, 8.535, 22.792], [5.618, -0.213, 23.214], [3.351, 8.552, 19.065], [4.591, 3.272, 18.975], [0.692, 1.535, 21.395], [2.014, 6.787, 19.492], [5.943, 5.039, 21.395], [5.614, 3.29, 23.209], [4.562, 6.817, 19.349], [4.467, 5.037, 22.779], [8.474, 1.536, 21.209], [6.002, -0.195, 17.897], [1.809, -0.213, 21.677], [0.244, 3.317, 14.742], [0.81, 6.69, 17.753], [7.105, 1.471, 17.803], [8.688, 4.983, 19.002], [0.694, 8.537, 21.397], [8.469, 5.039, 21.208], [1.982, -0.166, 19.488], [7.412, 3.35, 19.57], [1.717, 6.582, 15.693], [1.804, 6.786, 21.673], [3.181, 5.148, 15.824], [3.331, 1.637, 19.147], [9.828, 6.783, 19.197], [3.178, -0.208, 23.152], [0.694, -0.274, 17.761], [0.371, 6.782, 23.207], [3.431, 4.937, 19.113], [5.613, 6.788, 23.21], [7.302, 8.567, 17.568], [7.294, -0.32, 19.565], [8.432, -0.212, 23.17], [6.017, 6.849, 17.992], [4.468, 1.537, 22.782], [4.729, 8.489, 17.312], [3.217, 5.034, 21.19], [8.061, 3.11, 15.918], [1.805, 3.285, 21.674], [3.223, 8.548, 21.192], [4.675, 5.35, 17.246], [5.949, 8.54, 21.4], [8.59, 1.528, 19.092], [9.213, 7.566, 14.456], [3.174, 3.288, 23.148], [9.726, 1.533, 22.792], [0.689, 5.034, 21.392], [6.285, -0.099, 15.792], [8.428, 6.788, 23.165], [7.059, 3.288, 21.691], [0.371, 3.284, 23.209], [2.503, 4.368, 13.958], [3.221, 1.535, 21.191], [9.71, 3.155, 18.644], [3.175, 6.789, 23.142], [9.83, -0.23, 19.26], [8.712, 8.516, 19.103], [7.246, 5.271, 17.615], [9.723, 5.033, 22.791], [9.948, 8.584, 17.24], [8.428, 3.286, 23.165], [8.478, 8.545, 21.209], [9.847, 3.178, 16.539], [0.375, -0.216, 23.212], [9.961, 5.162, 17.221], [7.063, -0.212, 21.694], [7.296, 6.879, 19.574], [5.948, 1.538, 21.401], [7.058, 6.788, 21.692], [2.151, 3.248, 19.599], [0.824, 10.011, 15.037], [8.385, 9.534, 15.692], [4.78, 8.896, 15.141], [2.135, 5.07, 17.585], [3.35, 3.146, 15.997], [8.335, 0.009, 13.562], [1.944, 3.309, 9.539], [10.339, 1.236, 11.755], [4.506, -0.226, 19.273], [2.61, 5.331, 11.956], [7.821, 8.073, 12.317], [9.157, 10.062, 11.148], [9.747, 1.07, 17.007], [2.067, 1.306, 17.334], [4.967, 5.263, 12.366], [6.099, 3.399, 17.227], [1.966, 8.555, 17.589], [0.852, 7.889, 14.341], [7.241, 2.194, 14.092]]}, "notes_on_the_results": {"known_limit": "Where our DFT code holds a lanthanide's 4f shell in the core, it uses pslibrary's PAW files with an added f projector. That projector was set by agreement with VASP, so a repeat in VASP isn't wholly independent. "}, "run_times": ["melt and quench of 2 cells with the learned potential PET-MAD, 64 runs (163 atoms): 2,043 to 5,479 s each on 4 vCPUs (AMD EPYC, Intel Xeon).", "r²SCAN relaxation in our DFT code, 127 runs (163 atoms): 131 to 1,026 s each on 16 vCPUs (AMD EPYC, Intel Xeon).", "HSE06 single point in our DFT code, 4 runs (163 atoms): 568 to 912 s each on 16 vCPUs (AMD EPYC, Intel Xeon)."]}